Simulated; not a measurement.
{"formula": "Pb2ZnSi2O7", "space_group": "P-42_1m", "property": "refractive index and optical absorption", "method": {"name": "r²SCAN by independent particles, moved to HSE06's gap, without excitons, local fields, phonons or spin–orbit coupling", "program": "dft", "known_error": "In our tests on 54 crystals with direct gaps over 1.2 eV, it missed the refractive index measured below the gap by 3% on average, while Abbe numbers were about a quarter too high, and absorption near the edge was often only half the measured."}, "notes": ["If p, d or f levels of Pb form a band edge, spin–orbit coupling mixes them, which can brighten a weak or forbidden transition, though not one that parity forbids, and can shrink the spread between polarisations.", "The onsets share the error of HSE06's gap. In our tests on 56 compounds of Tl, Pb or Bi, HSE06 without spin–orbit coupling missed the measured gap by 0.5 eV on average, and was usually too wide.", "The remaining notes are on the crystal's structure and ground state.", "The gap in r²SCAN is typically 20 to 30% too narrow, by our tests.", "With spin–orbit coupling a gap in r²SCAN is usually too narrow, so it needn't be nearer the real one than the gap without."], "caution": "Some of these results are doubtful; see the notes after them.", "structure": {"cell": {"a": 8.028, "c": 5.291}, "sites": [["Pb", "4e", 0.1732, 0.6732, 0.4945], ["Zn", "2a", 0, 0, 0], ["Si", "4e", 0.3573, 0.8573, 0.0471], ["O", "2c", 0, 0.5, 0.8959], ["O", "4e", 0.337, 0.837, 0.7473], ["O", "8f", 0.0816, 0.1897, 0.8022]], "relaxed_in": "r²SCAN", "starting_structure": "a guess, made by putting other elements into another crystal's structure, and relaxing or resizing it with learned potentials"}, "values": {"refractive_index_at_long_wavelengths": 1.92, "electronic_permittivity": 3.67, "refractive_index_at_589_nm": 1.96, "refractive_index_at_589_nm_by_polarisation": {"across c": 1.95, "along c": 1.98}, "birefringence_at_long_wavelengths": 0.029, "birefringence_at_589_nm": 0.031, "abbe_number": 32, "onset_of_direct_absorption_at_1_per_μm_eV": 4.73, "onset_above_band_gap_eV": 0.56, "onset_of_direct_absorption_at_10_per_μm_eV": 5.46, "direct_absorption_at_589_nm_per_μm": 0, "efficiency_of_an_ideal_solar_cell_0.5_μm_thick_by_direct_absorption_percent": 0.0}, "ground_state": {"method": "r²SCAN", "program": "dft", "energy_above_hull_meV_per_atom": 1, "magnetic_order": "none"}, "notes_on_the_results": {"notes": ["Every transition is moved up by 0.76 eV, which makes the least direct gap 4.17 eV, as in HSE06. That is also its band gap.", "The transition across r²SCAN's least direct gap, at Z, is forbidden or nearly so: its Kane energy 2|p|²/m is under 0.01 eV. The first transition at that point whose mean Kane energy is 1 eV or more lies 0.54 eV higher.", "Direct absorption that is under 1 per μm, but can still matter in a thick piece, begins at the least direct gap of 4.17 eV.", "Some polarisation reaches 1 per μm at 4.69 eV, and at 5.22 eV all of them do, a spread of 0.53 eV. By axis, it is first reached at 5.22 eV across c and 4.69 eV along c.", "Up to 11 eV, the mean ε₂, smoothed by 0.1 eV, has a peak of 5.1 at 7.5 eV.", "Spin–orbit coupling, which is left out, narrows the least direct gap by 0.24 eV, and may move the onsets by as much."]}, "run_times": {"this_property": ["HSE06 single point (24 atoms, 16 k-points): 20 s on 16 vCPUs (Intel Xeon).", "r²SCAN single point with independent-particle optics (24 atoms, 48 k-points, 12-point k-mesh for the optics, 163 bands, k·p interpolation between the k-points): 89 s on 4 vCPUs (Intel Xeon).", "r²SCAN single point with independent-particle optics (24 atoms, 48 k-points, 1 k-point for the optics, 38 empty bands): 48 s on 4 vCPUs (Intel Xeon).", "Together these used 14 vCPU-minutes."]}}